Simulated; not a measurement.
{"property": "capture of carriers at a defect's level", "host": "bixbyite In₂O₃", "formula": "In2O3", "space_group": "Ia-3", "defect": "Ir on a site of In", "symbol": "Ir_In", "level": "(+3/+2)", "lies_on": "site 1 of In's 2 kinds (6 O at a mean 2.18 Å in the crystal)", "series": ["Capture at the levels of Ir_In in bixbyite In₂O₃", "Capture at the (+3/+2) level of Ir_In in bixbyite In₂O₃, alone and with a neighbouring defect", "Capture at the (+3/+2) level of defects on a site of In in bixbyite In₂O₃", "Capture at the (+3/+2) level of Ir on a cation's site, in several hosts"], "method": "Every value is calculated by DFT, and not measured, in our plane-wave PAW DFT code. Each is under its method's name: the screened hybrid HSE06; DD-r²SCAN, which is r²SCAN with a share of 1/ε∞ = 0.232 of unscreened exact exchange; the middle-range hybrid HISS; or plain r²SCAN, whose gap is too narrow. The cell has 160 sites, on r²SCAN's lattice, with one mean-value k-point and smooth cutoffs centred on 510 eV (HSE06 and HISS) and 570 eV (DD-r²SCAN and r²SCAN). Each charge's start came from a search of many sites, shapes and spins in r²SCAN and HSE06. HSE06 relaxed those starts. To find two states that a downhill path joins, one charge's structure is then given the other charge and relaxed. Each method relaxed both states at those spins, and followed each along the line through the minima, with closed shells kept unpolarised. Lower electronic states were searched for at both minima's structures, and not at the other points. The points take a looser SCF tolerance than the default, which moved a test's energy by under 0.2 meV. Where the carrier leaves its orbital on the defect, the difference of the two curves is extended as a straight line. Levels have Kumagai and Oba's correction (Phys. Rev. B 89, 195205), and count from that method's own band edges. The ions beyond the cell are added, as a second vibration that a point charge displaces, to the relaxation energies, Huang–Rhys factors, light, barriers and cross-sections. Cross-sections follow Alkauskas, Yan and Van de Walle (Phys. Rev. B 90, 075202), on each method's anharmonic curves. All take HSE06's electron–phonon coupling with the bands within 26 meV of the edge, uncorrected for the cell's charge, and a point charge's Sommerfeld factor at HSE06's harmonic mean mass. That analysis is by our own code. There is no spin–orbit coupling, dispersion term, vibrational entropy or narrowing of the gap by vibrations.", "lab_check": {"result": "This kind missed most of the marks that were set before it was compared with measurements. Only its levels passed. The figures are HSE06's, mostly for Si, Ge and GaN, and no gate oxide or silicon nitride was checked.", "levels": "Passed in HSE06 and DD-r²SCAN, and missed in the other two. 55 of 57 were found, and missed by 0.13 eV on average (10% of the gap), and by up to 0.67. DD-r²SCAN's missed by 0.13, HISS's by 0.18 and r²SCAN's by 0.28. Differences within a host missed by 0.14 eV, which is 90% of their mean size, though those over 0.2 eV had the right sign in 93% of pairs. The only three in oxides (Ga₂O₃ and ZnO) were all about 0.4 eV too shallow (34 to 71% of their depth). HSE06's gaps of GaN and AlN are 8% too narrow, and the other hybrids' 5 to 16% too wide. Oxides' gaps may be further off.", "relaxation_energies": "Missed. 20 were too large by 0.17 eV on average (53% of the measured mean), as an offset and not a factor, and the other hybrids' were larger still. In GaN about 0.07 eV of that comes from how the measured ones are defined. Changes within a host were good to 28%, and those over 0.1 eV had the right sign in 96% of pairs. Ten phonon energies were 37% too low, largely as they leave out the ions beyond the cell.", "light": "Missed. All 16 energies were too low, by 0.45 eV on average (17%; DD-r²SCAN's missed by 12% and HISS's by 11%) and by up to 1.3 in ZnO, though changes over 0.2 eV within a host all had the right sign. Ten widths in GaN were within 11% on average, but their order was unreliable.", "cross_sections": "Missed badly. 30 of 44 got a value. The 16 that release under three times their relaxation energy were off by a median factor of 10, and by up to 10⁵. The other 14 were off by a median factor of about 6,000, and by up to 10¹⁰ or more, nearly all too low, as were all 7 at attractive centres.", "barriers": "Missed. The cross-sections' own had a value for only 11, which missed by 0.02 eV on average, or as much as their size. Of the 16 classical barriers on the curves, 8 were under 0.1 eV, and the rest were 0.12 to 2.3 eV. So a high barrier or a small cross-section here doesn't show that the real capture is slow."}, "known_error": "A random sample, of 69 levels of 25 defects, was repeated in HSE06 in a cell about twice as large, at one k-point. In gaps over 2 eV the levels moved by 0.3% of the gap on average, the relaxation energies by 1.5% of their mean and the barriers by 5% of theirs. In narrower gaps those were 1.3%, 7% and 27%, the last mostly in a few cases. Cross-sections typically moved under twofold, but at worst by over 10⁵ (in Ge). By the later, fuller set of those repeats, about one in nine distances between the minima, and one in seven Huang–Rhys factors, moved by 10% or more. Searching 26 crossings in all coordinates changed their barriers by about 20% of their mean, and lowered 5 by over 0.1 eV. In a small cell, VASP's HSE06 repeated 172 sums of the two relaxation energies to 0.3% of their mean in the wider gaps, and to 0.5% in the narrower. In one more it ended in another electronic state, and was 55% higher. A barrier that rests on an extended curve is rough. Searching 47 defects again, with three times the random moves, found a state that was over 0.1 eV lower at 5 of their 154 stable charges (3%), all in oxides.", "definitions": "Q is the mass-weighted distance along the straight line from the higher charge's minimum (x = 0) to the lower's (x = 1). A charge's relaxation energy is its energy at the other's structure above its own minimum. Its phonon energy is from the cell's curvature along Q about that minimum, and its Huang–Rhys factor counts the phonons in its relaxation. A barrier on the curves is the least classical energy at which the two states meet, with the carrier at its band's edge. Tunnelling or a crossing off the line can make a real activation energy far lower, and a repulsive centre's field adds to it. Marcus's is (released − λ)²/4λ, for the mean relaxation energy λ, where the two are within twofold. A capture is inverted if it releases more than the final charge's relaxation energy. Light's energies are vertical ones, between the level and that band's edge. They're given where they lie in the gap and both charges keep the carrier on the defect, and don't show that it glows. A width is at half height, for a Gaussian. It takes one vibration along the line for all those in the cell, and so is narrower than they would give wherever soft and stiff ones both take part. A cross-section is for direct capture by many phonons alone, into one final structure, and is the coefficient over √(3kT/m), with the density-of-states mass. It leaves out capture through excited or hydrogen-like states, other vibrations, Auger capture and light, so a real one can be far larger. The carrier is taken to be in its band, though many oxides trap holes by themselves. A host's atom between the sites, with an empty site beside it, has sometimes just swung aside by about 1 Å, with its bonds whole. A small v is a vacancy.", "notes_with_values_in_HSE06_unless_they_name_another_method": ["In this host HSE06 traps a hole with no defect, about 0.12 eV from its band's edge. So a defect binds one only by as much as its level is deeper than that.", "Some of these results are doubtful; see the notes after them."], "band_gap_eV": {"HSE06": 2.6, "DD-r²SCAN": 3.52, "HISS": 3.55, "r²SCAN": 1.67}, "level_above_valence_band_eV": {"HSE06": 0.32, "DD-r²SCAN": 0.7, "HISS": 0.5, "r²SCAN": -0.03}, "distance_between_the_minima_u½Å": {"HSE06": 1.79, "DD-r²SCAN": 1.84, "HISS": 1.91, "r²SCAN": 1.52}, "longest_move_of_an_atom_Å": {"HSE06": 0.11, "DD-r²SCAN": 0.11, "HISS": 0.12, "r²SCAN": 0.1}, "part_of_each_relaxation_energy_from_ions_beyond_the_cell_eV": 0.22, "states": [{"charge": 3, "net_spin_μB": 3, "structure_in_HSE06": "One Ir lies on a 6-fold site of In, with 6 O at 1.93 Å.", "relaxation_energy_eV": {"HSE06": 0.67, "DD-r²SCAN": 0.73, "HISS": 0.79, "r²SCAN": 0.52}, "phonon_energy_meV": {"HSE06": 35, "DD-r²SCAN": 36, "HISS": 36, "r²SCAN": 34}, "Huang_Rhys_factor": {"HSE06": 16.0, "DD-r²SCAN": 17.0, "HISS": 19.0, "r²SCAN": 12.0}}, {"charge": 2, "net_spin_μB": 2, "structure_in_HSE06": "One Ir lies on a 6-fold site of In, with 6 O at 1.90 to 2.02 Å.", "relaxation_energy_eV": {"HSE06": 0.71, "DD-r²SCAN": 0.76, "HISS": 0.85, "r²SCAN": 0.54}, "phonon_energy_meV": {"HSE06": 38, "DD-r²SCAN": 38, "HISS": 39, "r²SCAN": 37}, "Huang_Rhys_factor": {"HSE06": 16.0, "DD-r²SCAN": 17.0, "HISS": 19.0, "r²SCAN": 12.0}}], "electron_capture": {"reaction": "Ir_In(+3) + e⁻ → Ir_In(+2)", "centre": "attractive", "energy_released_eV": {"HSE06": 2.28, "DD-r²SCAN": 2.82, "HISS": 3.04, "r²SCAN": 1.7}, "barrier_rests_on_an_extended_curve_in": "HSE06, DD-r²SCAN, HISS and r²SCAN", "Marcus's_barrier_eV": {"HSE06": 0.91, "DD-r²SCAN": 1.45, "HISS": 1.51, "r²SCAN": 0.65}, "emitted_light_eV": {"HSE06": 1.57, "DD-r²SCAN": 2.06, "HISS": 2.19, "r²SCAN": 1.16}, "its_width_at_0_K_eV": {"HSE06": 0.4, "DD-r²SCAN": 0.41, "r²SCAN": 0.36}, "doubts_on_the_cross_section": "In HSE06 the capture releases over three times its relaxation energy, where one vibration gives far too little, and other routes usually take over. An attractive centre often captures much faster through its hydrogen-like states.", "direct_multiphonon_cross_section_at_300_K_cm²": {"HSE06": 3.7e-23, "DD-r²SCAN": "under 1e-24", "HISS": "under 1e-24", "r²SCAN": 2.4e-20}, "in_HSE06": {"coupling_eV_per_u½Å": 0.017, "coupling_taken_at": "Ir_In(+2)", "Sommerfeld_factor_at_300_K": 22.0, "coefficient_at_300_K_cm³_per_s": 9.3e-16, "cross_section_cm²": {"150 K": 4.2e-24, "450 K": 5.4e-22}, "its_activation_energy_near_300_K_eV": 0.14}}, "hole_capture": {"reaction": "Ir_In(+2) + h⁺ → Ir_In(+3)", "centre": "repulsive", "energy_released_eV": {"HSE06": 0.32, "DD-r²SCAN": 0.7, "HISS": 0.5, "r²SCAN": -0.03}, "barrier_on_the_curves_eV": {"HSE06": 0.05, "DD-r²SCAN": 0.0, "HISS": 0.03}, "Marcus's_barrier_eV": {"HSE06": 0.05, "DD-r²SCAN": 0.0, "HISS": 0.03, "r²SCAN": 0.15}, "absorbed_light_that_frees_the_carrier_eV": {"HSE06": 1.04, "DD-r²SCAN": 1.46, "HISS": 1.35, "r²SCAN": 0.51}, "doubts_on_the_cross_section": "A point charge overstates the repulsion of so heavy or weakly screened a carrier.", "direct_multiphonon_cross_section_at_300_K_cm²": {"HSE06": "under 1e-24", "DD-r²SCAN": 1.1e-24, "HISS": "under 1e-24", "r²SCAN": "under 1e-24"}, "in_HSE06": {"coupling_eV_per_u½Å": 0.014, "coupling_taken_at": "Ir_In(+3)", "Sommerfeld_factor_at_300_K": 2.3e-10}}, "agreement_between_methods": {"the_level_lies": {"in the gap's lower half": "HSE06, DD-r²SCAN and HISS", "outside the gap": "r²SCAN"}, "the_lower_barrier_on_the_curves_is": {"the hole's": "HSE06, DD-r²SCAN, HISS and r²SCAN"}, "the_electron's_capture_is": {"inverted": "HSE06, DD-r²SCAN, HISS and r²SCAN"}, "the_hole's_capture_is": {"not inverted": "HSE06, DD-r²SCAN, HISS and r²SCAN"}, "range_of_λ_among_the_hybrids_as_percent_of_its_mean": 17}, "atoms_in_HSE06": {"orbital_that_takes_the_carrier": "By Löwdin's projections at x = 0.5 and one k-point, which can make like atoms differ, it has 50% on Ir1 (mostly d), 8% on O3 (mostly p), 8% on O4 (mostly p), 6% on O5 (mostly p) and 6% on O6 (mostly p), and 2% on the half of the atoms that is furthest from the defect.", "bonds_and_near_distances_that_change_most_Å_from_+3_to_+2": ["In3–O6 2.385 → 2.282", "In2–O5 2.385 → 2.282", "O3–In4 2.385 → 2.284", "In1–O4 2.385 → 2.284", "In3–O3 2.345 → 2.250", "In2–O4 2.345 → 2.250"], "columns": "atom | place at x = 0, in Å from the defect's middle | move to x = 1, in Å | moments at x = 0 and 1, in μB | Bader charges likewise", "nearest_atoms": ["Ir1 | 0.00 0.00 0.00 | 0.00 0.00 0.00 | 1.62 1.25 | 2.38 2.14", "O1 | -1.23 0.77 -1.27 | 0.01 -0.03 0.01 | 0.16 0.22 | -1.12 -1.13", "O2 | 1.23 -0.77 1.27 | -0.02 0.03 -0.01 | 0.16 0.22 | -1.12 -1.13", "O3 | 0.77 -1.27 -1.23 | 0.10 -0.02 -0.05 | 0.16 0.02 | -1.12 -1.19", "O4 | -0.77 1.27 1.23 | -0.10 0.02 0.05 | 0.16 0.02 | -1.12 -1.19", "O5 | -1.27 -1.24 0.77 | -0.05 -0.02 0.09 | 0.15 0.03 | -1.12 -1.18", "O6 | 1.27 1.24 -0.77 | 0.05 0.02 -0.09 | 0.15 0.03 | -1.12 -1.18", "In1 | -2.58 2.21 0.00 | 0.02 -0.01 0.04 | 0.01 0.02 | 1.97 1.97", "In2 | -2.21 0.00 2.58 | 0.01 -0.01 -0.03 | 0.01 0.00 | 1.97 1.97", "In3 | 2.21 0.00 -2.58 | -0.01 0.01 0.03 | 0.01 0.00 | 1.97 1.97", "In4 | 2.58 -2.21 0.00 | -0.02 0.01 -0.04 | 0.01 0.02 | 1.97 1.97"]}, "curves_in_HSE06": {"columns": "x | Q in u½Å | the cell's energy in eV above its own minimum, of Ir_In(+3) | of Ir_In(+2). Brackets mark a point that the curve leaves out, as one charge's electrons are changing their state there or before it, and a dash one that wasn't obtained.", "points": ["-2.15 | -3.85 | 2.629 | –", "-1.64 | -2.93 | 1.429 | –", "-0.55 | -0.99 | 0.147 | 1.076", "0.00 | 0.00 | 0.000 | 0.491", "0.25 | 0.45 | 0.028 | 0.292", "0.50 | 0.90 | 0.113 | 0.133", "0.75 | 1.34 | 0.254 | 0.034", "1.00 | 1.79 | 0.450 | 0.000", "1.51 | 2.71 | (0.991) | 0.145", "2.04 | 3.66 | (1.459) | 0.607", "2.57 | 4.60 | – | 1.408", "3.11 | 5.58 | – | 2.608"]}, "host_crystal": {"primitive_cell_Å": ["5.0785 5.0785 5.0785", "5.0785 -5.0785 -5.0785", "-5.0785 5.0785 -5.0785"], "supercell_matrix": [[-1, 1, 0], [-1, -1, -2], [-1, -2, -1]], "nearest_image_Å": 14.4, "means_over_directions_in_r²SCAN": {"optical_permittivity": 4.31, "static_permittivity": 10.5, "mean_longitudinal_optical_phonon_meV": 70}, "masses_of_one_band_and_valley_in_HSE06": {"electron": {"density_of_states": 0.22, "harmonic_mean": 0.22}, "hole": {"density_of_states": 5.0, "harmonic_mean": 4.4}}}, "notes_on_the_results": {"notes_with_values_in_HSE06_unless_they_name_another_method": ["In HISS the carrier changes its orbital on the defect between the minima. The curves keep to one orbital, so barriers beyond that change are less sure.", "In r²SCAN the level lies outside the gap, so one of the two charges would give up its carrier to a band.", "With no defect, this host traps two holes in HSE06 as an O–O bond, and this level is little deeper than that, if at all. "]}, "run_times": ["HSE06 relaxation and search for lower electronic states in our DFT code, 3 runs (160 atoms): 29 to 47 s each on one H100.", "HSE06 in our DFT code: both charges' relaxations, the points of both curves, and the searches for lower electronic states (160 atoms): 280 s on one H100.", "HSE06 relaxation of the perfect supercell, and band edges in the primitive cell, in our DFT code (160 atoms): 18 s on one H200.", "HSE06 electron–phonon couplings with the band edges in our DFT code (160 atoms): 323 s on one H100.", "DD-r²SCAN in our DFT code: both charges' relaxations, the points of both curves, and the searches for lower electronic states (160 atoms): 447 s on one H100.", "DD-r²SCAN relaxation of the perfect supercell, and band edges in the primitive cell, in our DFT code (160 atoms): 16 s on one H100.", "HISS in our DFT code: both charges' relaxations, the points of both curves, and the searches for lower electronic states (160 atoms): 372 s on one H100.", "HISS relaxation of the perfect supercell, and band edges in the primitive cell, in our DFT code (160 atoms): 38 s on one H200.", "r²SCAN in our DFT code: both charges' relaxations, the points of both curves, and the searches for lower electronic states (160 atoms): 1,408 s on 32 vCPUs (AMD EPYC 9755).", "r²SCAN relaxation of the perfect supercell, and band edges in the primitive cell, in our DFT code (160 atoms): 84 s on 32 vCPUs (Intel Xeon)."]}